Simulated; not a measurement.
{"formula": "HfNbC2", "space_group": "P4/mmm", "property": "optical response and colour of a metal", "method": {"name": "r²SCAN", "program": "dft", "known_error": "In our tests on 21 metals, its reflectance near 633 nm missed the measured one by 4 percentage points in the median, but by 19 to 28 in copper, TiN and AuAl₂, and in an earlier test by 38 in VN."}, "notes": ["The spectrum is that of independent particles, without local fields or spin–orbit coupling. The free electrons' damping isn't calculated, but taken as 0.1 eV. The transitions between bands are smeared by 0.1 eV, and their lifetimes, which would smooth peaks and dips, are left out.", "A reflectance is a flat surface's at normal incidence, and the colour is that of its mirror reflection in daylight. They and ε are means over polarisations. The film is free-standing and has that mean ε, and the sunlight is AM1.5G. The sphere is far smaller than the wavelength, and a value for a range is a mean over photon energy. The dip is the lowest clear local minimum from 390 to 750 nm, and its place is only rough.", "The lowest plasmon is taken as the first energy at which ε₁ rises through zero with an ε₂ under 2, or under 5 if that zero is sharp. The strongest peak of energy loss can lie far higher. Over 8 eV ε₁ often grazes zero, so the plasmon can be many eV wide, and another zero could have counted. Its energy hasn't been tested against measurement."], "values": {"unscreened_plasma_energy_of_free_electrons_eV": 6.22, "least_unscreened_plasma_energy_over_polarisations_eV": 5.98, "polarisation_of_plasmon_and_onset": "along c", "lowest_plasmon_eV": 21.95, "interband_onset_eV": null, "reflectance_percent": {"450 nm": 39, "550 nm": 33, "633 nm": 30, "650 nm": 31}, "permittivity_at_633_nm": {"ε1": 3.8, "ε2": 7.3}, "dip_in_reflectance": {"wavelength_nm": 630, "reflectance_percent": 30}, "interband_ε2": {"0.5 eV": 14, "0.75 eV": 12, "1 eV": 8.8, "1.25 eV": 7.6, "1.5 eV": 6.7, "2 eV": 6.9, "3 eV": 12, "5 eV": 11}, "colour_CIELAB": {"L*": 64, "a*": 1, "b*": -8, "C*": 8}, "sunlight_absorbed_by_an_opaque_piece_percent": 47, "daylight_through_a_10_nm_film_percent": 45, "width_of_hyperbolic_range_eV": 0.0, "absorption_of_a_small_sphere_in_water_um2_per_um3": {"400 to 700 nm": 13, "700 to 1350 nm": 12}, "mean_interband_ε2_from_800_to_2500_nm": 9.5}, "structure": {"cell": {"a": 3.226, "c": 4.543}, "sites": [["Hf", "1a", 0, 0, 0], ["Nb", "1d", 0.5, 0.5, 0.5], ["C", "1b", 0, 0, 0.5], ["C", "1c", 0.5, 0.5, 0]], "relaxed_in": "r²SCAN", "starting_structure": "a calculated one from the Open Quantum Materials Database"}, "ground_state": {"method": "r²SCAN", "program": "dft", "energy_above_hull_meV_per_atom": 16, "magnetic_order": "none"}, "notes_on_the_results": {"notes": ["The free electrons' plasma energy is 6.22 eV (6.0 across c and 6.7 along c). The plasmon is given for light polarised along c, where the crystal conducts best. That polarisation's ε₁ first rises through zero at 1.79 eV, but with an ε₂ of 5.5 that is too damped to count as a plasmon. The lowest zero that is sharp, or has little loss, is the plasmon at 21.95 eV.", "Up to 8 eV, the mean ε₂ of the transitions between bands has a local peak of 16 at 3.8 eV. For light polarised along c, the ε₂ of the transitions between bands is already over 1 at 0.3 eV, the lowest energy that is looked at, so no onset is given. A clear window, in which it stays under 1 just above the plasmon, is looked for only where the plasmon lies under 5 eV.", "At 633 nm, depending on the polarisation, it reflects 32% across c and 26% along c, a contrast of 6 points.", "Between 0.5 and 5 eV, a small sphere of it in water absorbs with its most prominent peak at 1.63 eV, where its cross-section for each volume is 23 μm² per μm³ and ε is −3.5 + 5.8i for the polarisation that absorbs most. By 5 eV that cross-section has risen further, to 40. The sphere's plasmon needs ε₁ near −3.5 and a small ε₂.", "From 4.78 eV to 5.85 eV, ε₁ is negative for one polarisation and positive for another, and that is the widest of several such stretches. But to count as hyperbolic it has to be larger in size than ε₂ in both, and no such range is 0.05 eV wide. Within that stretch it comes nearest at 4.96 eV, where ε is 2.6 + 11i across c and −0.66 + 12i along c.", "The remaining notes are on the crystal's structure and ground state.", "The crystal lies 16 meV per atom above another structure of this formula, one from the Materials Project in space group R-3m."]}, "run_times": {"this_property": ["r²SCAN single point with independent-particle optics (4 atoms, 1,210 k-points, 27 empty bands): 4.8 min on 4 vCPUs (AMD EPYC)."]}}